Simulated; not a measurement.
{"material": "amorphous Zn₆₆In₂₉Si₅ oxide", "nominal_atomic_percent": {"In": 13.21, "O": 54.44, "Si": 2.28, "Zn": 30.07}, "how_its_cells_were_made": "The learned potential PET-MAD-S 1.6 cooled 6 melts of about 101 atoms (starting temperature 2700 to 3200 K) at 60 to 210 K/ps, with its pressure corrected to DFT's, to 45% of their starting temperature, and then to 300 K in a few ps. VASP, in r²SCAN+rVV10 without spin, then relaxed each glass's atoms and volume at 0 K. Springs kept the hot anions from pairing. So fast a quench leaves more disorder than a real glass has, and the composition may really crystallise or unmix.", "cell": "Number 1 of 6. One cell's values scatter about the glass's.", "atoms_in_the_cell": {"In": 14, "O": 56, "Si": 2, "Zn": 31}, "structure": {"method": "A learned potential's quench, last relaxed in r²SCAN+rVV10 by our DFT code.", "cubic_cell_side_angstrom": 10.876, "positions_angstrom": {"In": [[4.55, 2.53, 10.42], [8.56, 8.95, 2.18], [1.86, 9.92, 6.44], [0.9, 3.95, 5.6], [1.64, 1.37, 9.03], [9.68, 6.61, 9.48], [9.95, 2.89, 3.12], [4.51, 1.47, 6.81], [4.77, 4.95, 8.14], [6.26, 3.28, 2.39], [5.5, 7.33, 3.91], [3.33, 1.63, 3.56], [9.96, 9.68, 8.35], [7.91, 2.76, 5.63]], "O": [[9.84, 7.53, 5.08], [3.99, 8.02, 2.62], [3.68, 1.33, 8.91], [3.08, 0.65, 5.54], [9.89, 1.89, 5.16], [3.45, 4.27, 9.86], [5.84, 6.79, 7.66], [7.79, 6.34, 10.24], [6.62, 7.99, 2.11], [3.0, 6.14, 7.92], [2.18, 7.81, 0.13], [2.93, 5.11, 1.63], [0.53, 0.27, 7.64], [1.93, 3.26, 3.98], [0.3, 5.31, 9.72], [7.29, 6.7, 4.82], [9.29, 6.47, 7.37], [6.41, 1.3, 5.72], [5.91, 8.91, 5.23], [4.15, 5.87, 4.78], [9.12, 6.66, 2.28], [7.55, 10.29, 0.87], [1.34, 6.74, 3.36], [6.76, 0.7, 9.47], [9.28, 0.22, 9.86], [8.5, 1.98, 7.53], [6.05, 5.03, 1.26], [10.17, 8.48, 10.0], [0.35, 8.33, 7.23], [8.2, 9.99, 3.97], [10.17, 4.57, 4.39], [6.02, 3.6, 9.21], [4.5, 10.19, 0.23], [7.91, 3.28, 3.55], [8.66, 9.95, 6.7], [5.36, 10.5, 7.5], [6.04, 2.01, 0.87], [4.05, 3.5, 6.78], [3.08, 8.54, 5.41], [0.45, 10.01, 4.79], [1.27, 10.77, 10.61], [10.17, 1.13, 2.15], [0.06, 4.07, 1.65], [0.89, 5.98, 6.23], [6.81, 4.33, 6.34], [4.83, 7.18, 10.34], [10.64, 9.11, 2.1], [8.53, 3.29, 10.73], [3.21, 2.08, 1.24], [7.59, 9.13, 9.27], [4.7, 3.28, 3.72], [0.98, 3.15, 7.52], [2.36, 10.77, 2.76], [3.17, 9.16, 8.13], [4.97, 0.14, 3.2], [0.75, 2.53, 10.45]], "Si": [[10.56, 7.06, 6.47], [7.76, 10.5, 10.14]], "Zn": [[6.47, 7.58, 9.33], [8.85, 5.92, 4.12], [2.44, 7.06, 1.83], [10.36, 1.89, 7.15], [4.28, 5.53, 0.34], [7.75, 2.37, 9.25], [10.53, 0.99, 0.3], [2.82, 0.13, 0.87], [0.7, 8.95, 0.33], [5.82, 0.2, 1.46], [7.45, 6.4, 1.36], [0.01, 5.75, 2.48], [0.47, 10.8, 2.97], [7.93, 8.56, 5.41], [4.45, 10.32, 9.19], [7.39, 6.11, 6.71], [6.37, 10.7, 4.47], [3.0, 7.61, 9.3], [4.94, 8.42, 0.97], [10.27, 3.91, 10.64], [7.2, 0.21, 7.4], [1.78, 4.73, 8.68], [5.16, 4.24, 5.36], [3.54, 9.57, 3.76], [3.18, 4.74, 3.47], [4.71, 8.78, 6.77], [2.79, 6.71, 6.03], [7.11, 4.54, 10.48], [9.58, 10.81, 5.13], [0.4, 8.29, 3.87], [1.87, 3.5, 1.02]]}}, "density": {"method": "The volume that VASP's r²SCAN+rVV10 gave after the learned potential's quench.", "known_error": "It was 4% from the measured density (root mean square) in 45 oxide glasses and dense films.", "g_per_cm3": 5.92}, "thermal_conductivity": {"method": "Calculated by the harmonic theory of Allen and Feldman, in r²SCAN+rVV10 without spin, by our plane-wave PAW DFT code. That relaxed the cell's atoms again at its volume, to 0.003 eV/Å, and found its force constants by perturbation theory, at 500 eV and Γ. They were interpolated to 4×4×4 wavevectors, with the long-ranged forces of the Born charges. A mode's diffusivity sums its couplings to the others by the heat flux, and we gave that sum's delta function a Gaussian's standard deviation of 0.93 meV, which is four spacings of the lower half of the modes. The modes have Bose–Einstein statistics, and the structure is frozen at every temperature. Anharmonicity, the long free paths of sound waves, any electrons' heat and a film's interfaces are left out.", "known_error": "It usually reads low, and it failed its check on films. For about 55 bulk oxide glasses at room temperature, it gave a median 0.8 of the measured value, and 0.65 to 1.1 for eight in ten. About a quarter of those were measured as diffusivities, which we multiplied by our own heat capacities. For 19 oxide and nitride films the median was 0.8 too, but that range was 0.5 to 1.6, and it predicted the changes between one laboratory's films no better than assuming none. In–Zn and In–Ga–Zn oxides read 0.45 to 0.75, and no oxide of Hf or Zr could be checked. Other temperatures are nearly unchecked, and the cold values can be much lower still, as Si₃N₄'s was at 100 K.", "at_300_k_w_per_m_k": 0.725, "along_x_y_and_z_at_300_k_w_per_m_k": [0.733, 0.734, 0.707], "by_temperature_w_per_m_k": {"100 K": 0.446, "150 K": 0.561, "200 K": 0.638, "250 K": 0.689, "300 K": 0.725, "400 K": 0.767, "500 K": 0.789, "600 K": 0.802}}, "dielectric_response": {"method": "Perturbation theory in r²SCAN+rVV10 by our DFT code, on a shifted 2×2×2 mesh, with the ions' part from the harmonic modes at Γ. One soft mode can dominate that part in a cell.", "known_error": "These weren't themselves checked against measurements. In 356 oxide cells both constants were a median 2% above those of a method in VASP, whose static constant erred by about 25% against measured oxides. That one was 1.6 to 1.8 times too high for five of nine films with much La or Zr, and only 0.4 to 0.6 of the four highest measured constants, those of Nb₂O₅, SrTa₂O₆, LaLuO₃ and a bismuth borate.", "electronic_dielectric_constant": 4.38, "static_dielectric_constant": 14.8, "mean_born_charges_e": {"In": 3.17, "O": -2.07, "Si": 3.2, "Zn": 2.1}}, "notes_on_the_results": {"remarks": ["1 of the 6 melts showed Bragg peaks at first, and ended amorphous only when cooled again, faster."]}, "run_times": ["r²SCAN+rVV10 relaxation, perturbation theory with a field and Allen–Feldman sums in our DFT code (103 atoms): 713 s on 16 vCPUs (AMD EPYC)."]}